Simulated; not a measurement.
{"formula": "Sr3Au3Ge2", "space_group": "Cmcm", "property": "electric field gradients and quadrupole couplings", "method": {"name": "r²SCAN", "program": "dft", "known_error": "These runs use's own PAW data, which differ from the ground state's."}, "notes": ["The gradients are for atoms at rest. Vzz is the tensor's principal value of largest size. A coupling is the size of eQVzz/h, for the isotope's tabulated quadrupole moment Q (Stone, IAEA, INDC(NDS)-0833, 2021). A site's number counts its element's sites in the structure's order.", "Spin–orbit coupling is left out, which can move the gradients at and beside Au. In our tests it moved some heavy elements' by next to nothing, and Bi's in Bi₂Se₃ by over half."], "caution": "Some of these results are doubtful; see the notes after them.", "values": {"sites": {"Sr1": {"Vzz_1e21_V_per_m2": -4.79, "asymmetry": 0.85, "isotope": "87Sr", "quadrupole_coupling_size_MHz": 35.3, "highest_NQR_line_MHz": 5.53}, "Sr2": {"Vzz_1e21_V_per_m2": -4.29, "asymmetry": 0.73, "isotope": "87Sr", "quadrupole_coupling_size_MHz": 31.7, "highest_NQR_line_MHz": 5.05}, "Au1": {"Vzz_1e21_V_per_m2": -33.4, "asymmetry": 0.72, "Vzz_axis": "along c", "isotope": "197Au", "quadrupole_coupling_size_MHz": 441, "highest_NQR_line_MHz": 239}, "Au2": {"Vzz_1e21_V_per_m2": 38.4, "asymmetry": 0.21, "Vzz_axis": "at 89° to its shortest bond (to Ge)", "isotope": "197Au", "quadrupole_coupling_size_MHz": 508, "highest_NQR_line_MHz": 256}, "Ge": {"Vzz_1e21_V_per_m2": -8.08, "asymmetry": 0.79, "isotope": "73Ge", "quadrupole_coupling_size_MHz": 38.3, "highest_NQR_line_MHz": 6.05}}}, "structure": {"cell": {"a": 4.502, "b": 11.264, "c": 17.163}, "sites": [["Sr", "4c", 0, 0.0502, 0.25], ["Sr", "8f", 0, 0.3603, 0.0799], ["Au", "4c", 0, 0.7589, 0.25], ["Au", "8f", 0, 0.0782, 0.062], ["Ge", "8f", 0, 0.3525, 0.6192]], "relaxed_in": "r²SCAN", "starting_structure": "a calculated one from the Alexandria database"}, "ground_state": {"method": "r²SCAN", "program": "dft", "energy_above_hull_meV_per_atom": 44, "magnetic_order": "none"}, "notes_on_the_results": {"notes": ["By Löwdin's projections in the DFT code, Au1's d orbitals hold 9.66 electrons, and dxy + dx²−y² − (dxz + dyz)/2 − dz² is +0.09, with z along the axis of Vzz; Au2's d orbitals hold 9.63 electrons, and dxy + dx²−y² − (dxz + dyz)/2 − dz² is −0.06, with z along the axis of Vzz. These counts move charge from anions to cations, so they compare only between sites with like neighbours, and to about 0.03 electron. A positive imbalance makes Vzz more positive, but uneven p orbitals, which aren't counted, often outweigh it.", "The gradient at Au1 and Au2 is less sure than the known error says. Those of linear gold(I) were 11 to 38% too small, and those of square-planar gold(III) up to 1.9 mm/s off, most of all where the measured one is near zero.", "At Sr1, Sr2 and Ge, a coarser mesh of k-points may change the gradient by up to a quarter, or by 0.04 × 10²¹ V/m² where it is small.", "Where the asymmetry is near 1, Vzz's sign and axis say little."]}, "run_times": {"this_property": ["r²SCAN single point with electric field gradients (16 atoms, 480 k-points): 2.9 min on 4 vCPUs (Intel Xeon).", "r²SCAN single point with electric field gradients on a coarser k-mesh as a check (16 atoms, 216 k-points): 2.1 min on 4 vCPUs (Intel Xeon).", "r²SCAN single point (16 atoms, 216 k-points): 82 s on 16 vCPUs (Intel Xeon).", "Together these used 42 vCPU-minutes."]}}